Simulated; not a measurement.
{"material": "amorphous SiO₂/largely crystalline HfO₂ with an oxide layer of 75% Pr and 25% Zr", "family": "dipole layers between amorphous silica and largely crystalline hafnia", "design": {"dopant": "Zr", "codopant": "Pr", "share": 75}, "added_cations_1e14_per_cm2": {"Pr": 5.44, "Zr": 1.81}, "method": "Learned potentials made this structure. NEP89 quenched the two films, and PET-MAD relaxed them, and then, with every mass set to 25 u, melted the middle of the stack at 5000 K, held it at 3200 K for 4.5 ps, cooled it to 1400 K in 9 ps and then to 100 K, and relaxed it. r²SCAN in our DFT code at 500 eV (PAW, Γ point, dipole correction) then relaxed it for up to 12 steps, towards 0.12 eV/Å. Atoms tagged 0 stayed where the potentials put them, and those tagged 2 moved as one body. The undoped stacks' and crystalline oxides' values were calculated beforehand in our DFT code, with the same PAW files. A threshold shift is the vacuum step of a blank, which is the same stack with a layer of HfO₂, less this stack's. The learned potential is poor for open 4f shells, so it melted La in place of Pr, and only the DFT relaxation tells the two apart. There Pr is trivalent, with its 4f electrons held in the core, so their levels are left out of the gap.", "check_against_measurements": "This method missed its check: for six elements, differences between mean shifts were 0.32 V off, where 0.25 was allowed and predicting no change gives 0.44. That supports a large change's direction, and not its size. The other quantities are unchecked. No measured shift was compared for Pr. No measured shift was compared for Zr.", "limits": "There is no silicon channel, gate metal or fixed charge, and the layer was put at the interface by hand. The potentials have no explicit long-range electrostatics. PET-MAD's energies favour large dipoles more than r²SCAN's do, so it probably exaggerates differences between layers. The slab's free faces can set its gap. The melt's height is fixed by an assumed volume for each oxide, which the added thickness mostly repeats.", "note": "This is one small glass. Its step scatters from glass to glass by 0.6 to 1.2 V, depending on the layer, so only the mean of many is a prediction. A state's shares are as our DFT code divides it among the atoms, and another division would give other shares.", "caution": "Some of these results are doubtful; see the notes after them.", "zero_of_the_shifts": "The blank only adds HfO₂ to HfO₂, which should shift nothing, yet its vacuum step lies 0.26 ± 0.05 V from that of the stack with no layer, for an unknown cause. So the zero of these shifts is unsure by about that much, and those from the blank were mostly more negative than the measured ones.", "threshold_shift_of_all_cells_V": {"mean": -0.411, "standard_error": 0.062, "cells": 128, "mean_from_the_stack_with_no_layer": -0.146}, "r2SCAN": {"vacuum_step_hafnia_less_silica_eV": -1.302, "slab_gap_eV": 4.263, "highest_filled_state_shares": {"O": 0.94, "Si": 0.04, "Hf": 0.0, "Pr": 0.02, "Zr": 0.0}, "lowest_empty_state_shares": {"O": 0.4, "Si": 0.0, "Hf": 0.58, "Pr": 0.0, "Zr": 0.01}, "threshold_shift_V": -0.701, "largest_force_left_eV_per_angstrom": 0.116, "dopants": {"Pr": {"effective_coordination_number": 5.36, "oxygen_bond_angstrom": 2.43, "share_of_its_oxygens_on_Si": 0.43, "share_of_its_oxygens_on_Hf": 0.39}, "Zr": {"effective_coordination_number": 5.21, "oxygen_bond_angstrom": 2.078, "share_of_its_oxygens_on_Si": 0.27, "share_of_its_oxygens_on_Hf": 0.64}}, "Si_O_Si_bridges": 40, "oxygens_on_one_Si": 15, "O_O_bonds": 0}, "structure_from_the_learned_potentials": {"cell_angstrom": [10.5, 10.5, 30.0], "elements": "O O Si O Si Si Si O O O O Si O O O O O O O Si O Si O Si O Si Si O O Si O Si O O O O O Si O O Si O Si Si O O Si O O O O Si Si O O O Si O Si O O O O O O O O Si O Si Si O Hf O O Hf O Hf O O Hf O Hf O O O O O Hf Hf O O Hf O O O O Hf O O Hf O O O O O O O Hf Hf O O O O Hf O Hf O Hf Hf O O Hf Hf Hf O O Hf O O Hf O Hf O O O O Hf O Hf O O O O Pr O O Pr Pr O O O O O O Zr O Pr Pr O Pr Zr O O O", "tags": "011100011011011010010101011011011011110001000101111110110001100010011101221111111222212112211211212112111122122121222221122211212222211122112121111111111111111111111", "positions_angstrom": [[1.367, 3.552, 9.193], [1.163, 2.476, 11.471], [6.919, 4.828, 9.713], [7.88, 4.376, 13.259], [2.68, 0.043, 7.398], [1.785, 3.06, 7.697], [7.221, 2.867, 6.082], [2.843, 8.708, 13.44], [8.851, 8.396, 10.764], [1.906, 1.447, 7.63], [6.262, 8.363, 11.2], [3.42, 9.533, 12.175], [5.672, 4.278, 8.785], [8.665, 0.366, 14.064], [4.8, 6.453, 12.593], [3.459, 10.0, 8.744], [1.558, 1.614, 13.87], [0.466, 3.497, 6.772], [2.461, 7.602, 8.724], [2.155, 1.616, 12.408], [6.526, 1.433, 5.681], [1.771, 8.75, 14.702], [8.234, 2.994, 7.434], [7.486, 9.275, 10.688], [9.153, 5.465, 6.704], [6.224, 6.907, 11.958], [4.947, 1.561, 12.936], [6.089, 9.77, 6.915], [7.595, 10.49, 11.738], [4.568, 3.107, 15.421], [8.081, 5.749, 9.023], [10.406, 8.971, 10.978], [2.783, 5.555, 14.062], [5.876, 3.805, 6.295], [2.338, 0.155, 11.732], [0.617, 7.816, 11.776], [6.311, 5.832, 10.786], [0.775, 3.734, 10.643], [10.291, 7.312, 8.017], [7.688, 7.738, 7.492], [4.943, 3.433, 7.606], [10.174, 10.381, 11.807], [8.811, 6.591, 7.825], [9.366, 3.856, 6.552], [3.839, 0.305, 6.25], [3.695, 8.575, 10.898], [5.399, 0.698, 6.647], [0.008, 4.939, 11.18], [5.385, 2.875, 16.769], [10.164, 6.586, 19.003], [5.006, 6.994, 15.045], [8.906, 0.625, 12.468], [7.635, 3.224, 12.183], [5.242, 8.067, 8.705], [7.573, 3.642, 10.594], [0.166, 8.608, 14.481], [3.756, 8.474, 9.276], [8.5, 3.417, 5.162], [6.584, 8.789, 8.082], [5.057, 4.426, 14.516], [8.929, 2.203, 12.2], [1.533, 9.385, 7.102], [3.312, 3.668, 7.395], [7.314, 9.8, 9.131], [3.639, 2.304, 12.306], [0.505, 9.265, 9.494], [5.182, 1.82, 7.837], [8.861, 0.738, 15.658], [6.289, 2.291, 12.446], [4.344, 5.906, 14.043], [1.046, 8.33, 8.28], [2.03, 7.487, 15.734], [8.557, 9.555, 23.303], [5.059, 0.491, 24.83], [7.248, 1.488, 18.87], [1.488, 0.112, 19.188], [1.968, 5.765, 17.528], [9.593, 2.921, 17.424], [8.632, 9.351, 21.147], [3.018, 9.274, 18.979], [10.324, 2.652, 20.742], [10.305, 5.423, 23.022], [1.553, 4.304, 23.307], [3.307, 0.167, 23.019], [3.306, 5.415, 23.012], [1.49, 9.385, 21.107], [10.307, 0.172, 23.011], [5.047, 4.037, 21.194], [1.758, 1.504, 15.877], [6.807, 6.891, 24.404], [1.555, 0.489, 24.832], [1.528, 4.037, 21.191], [5.101, 5.084, 19.097], [1.553, 2.932, 24.781], [4.937, 1.605, 20.272], [10.298, 9.344, 19.001], [5.052, 2.933, 24.785], [8.459, 5.349, 19.542], [3.305, 2.889, 22.825], [5.262, 5.647, 17.276], [6.774, 2.57, 20.642], [8.554, 5.743, 24.838], [8.59, 1.49, 20.994], [7.934, 7.224, 15.89], [8.624, 6.849, 20.97], [3.26, 4.013, 19.191], [10.306, 8.146, 22.824], [6.806, 8.144, 22.821], [6.904, 8.108, 20.668], [10.307, 6.893, 24.41], [5.056, 5.742, 24.826], [7.036, 9.315, 19.116], [10.307, 2.896, 22.824], [8.622, 4.05, 21.138], [3.307, 6.888, 24.4], [3.306, 8.141, 22.816], [10.308, 1.64, 24.405], [6.808, 0.172, 23.014], [6.807, 1.638, 24.409], [3.367, 2.782, 20.749], [10.14, 1.46, 18.906], [8.558, 0.49, 24.831], [1.556, 9.555, 23.303], [3.307, 1.638, 24.409], [10.3, 7.948, 20.627], [6.619, 6.455, 19.58], [8.556, 8.185, 24.777], [3.209, 8.181, 20.679], [5.056, 8.183, 24.774], [8.558, 2.931, 24.779], [5.056, 4.3, 23.306], [6.807, 5.419, 23.015], [8.557, 4.307, 23.309], [2.465, 1.168, 17.802], [5.244, 9.45, 16.55], [3.828, 6.648, 19.55], [1.559, 8.183, 24.776], [5.058, 9.554, 23.303], [5.054, 8.927, 21.156], [8.554, 0.091, 19.459], [1.558, 5.742, 24.833], [1.663, 1.545, 20.594], [6.801, 2.893, 22.828], [10.365, 0.916, 16.249], [5.23, 0.76, 17.905], [0.644, 3.368, 16.379], [10.351, 5.781, 15.105], [9.706, 6.461, 12.939], [6.647, 8.838, 14.887], [2.976, 3.248, 15.647], [10.363, 4.0, 19.213], [8.254, 2.207, 16.045], [2.201, 10.046, 15.59], [4.762, 10.43, 12.659], [7.348, 7.085, 13.107], [1.62, 5.133, 15.664], [1.537, 6.847, 20.775], [7.166, 5.078, 15.679], [9.931, 7.834, 16.621], [4.855, 1.724, 14.554], [3.922, 7.646, 17.132], [1.535, 5.333, 19.419], [8.607, 4.681, 17.501], [8.242, 9.967, 16.427], [6.827, 3.984, 19.276]]}, "structure_after_r2SCAN": {"cell_angstrom": [10.5, 10.5, 30.0], "elements": "O O Si O Si Si Si O O O O Si O O O O O O O Si O Si O Si O Si Si O O Si O Si O O O O O Si O O Si O Si Si O O Si O O O O Si Si O O O Si O Si O O O O O O O O Si O Si Si O Hf O O Hf O Hf O O Hf O Hf O O O O O Hf Hf O O Hf O O O O Hf O O Hf O O O O O O O Hf Hf O O O O Hf O Hf O Hf Hf O O Hf Hf Hf O O Hf O O Hf O Hf O O O O Hf O Hf O O O O Pr O O Pr Pr O O O O O O Zr O Pr Pr O Pr Zr O O O", "tags": "011100011011011010010101011011011011110001000101111110110001100010011101221111111222212112211211212112111122122121222221122211212222211122112121111111111111111111111", "positions_angstrom": [[1.367, 3.552, 9.193], [1.215, 2.395, 11.429], [6.954, 4.778, 9.705], [7.94, 4.33, 13.234], [2.68, 0.043, 7.398], [1.785, 3.06, 7.697], [7.221, 2.867, 6.082], [2.917, 8.587, 13.42], [8.87, 8.361, 10.713], [1.906, 1.447, 7.63], [6.287, 8.309, 11.14], [3.459, 9.462, 12.178], [5.672, 4.278, 8.785], [8.723, 0.214, 14.069], [4.886, 6.43, 12.583], [3.459, 10.0, 8.744], [1.68, 1.63, 13.86], [0.466, 3.497, 6.772], [2.461, 7.602, 8.724], [2.222, 1.561, 12.377], [6.526, 1.433, 5.681], [1.871, 8.646, 14.693], [8.234, 2.994, 7.434], [7.51, 9.24, 10.671], [9.153, 5.465, 6.704], [6.298, 6.875, 11.926], [5.001, 1.491, 12.869], [6.089, 9.77, 6.915], [7.618, 10.427, 11.752], [4.727, 3.033, 15.377], [8.081, 5.749, 9.023], [10.42, 8.912, 10.968], [2.944, 5.47, 14.076], [5.876, 3.805, 6.295], [2.356, 0.071, 11.764], [0.64, 7.748, 11.736], [6.364, 5.749, 10.809], [0.804, 3.683, 10.661], [10.291, 7.312, 8.017], [7.688, 7.738, 7.492], [4.943, 3.433, 7.606], [10.201, 10.307, 11.82], [8.811, 6.591, 7.825], [9.366, 3.856, 6.552], [3.839, 0.305, 6.25], [3.718, 8.528, 10.887], [5.399, 0.698, 6.647], [0.042, 4.852, 11.28], [5.621, 2.775, 16.673], [10.403, 6.454, 18.924], [5.147, 6.92, 15.028], [8.938, 0.547, 12.475], [7.687, 3.17, 12.161], [5.242, 8.067, 8.705], [7.638, 3.583, 10.562], [0.267, 8.479, 14.466], [3.756, 8.474, 9.276], [8.5, 3.417, 5.162], [6.584, 8.789, 8.082], [5.221, 4.349, 14.477], [8.96, 2.128, 12.236], [1.533, 9.385, 7.102], [3.312, 3.668, 7.395], [7.314, 9.8, 9.131], [3.708, 2.231, 12.212], [0.505, 9.265, 9.494], [5.182, 1.82, 7.837], [9.026, 0.615, 15.642], [6.338, 2.243, 12.403], [4.5, 5.83, 14.026], [1.046, 8.33, 8.28], [2.134, 7.409, 15.762], [8.831, 9.378, 23.234], [5.333, 0.314, 24.761], [7.567, 1.399, 18.767], [1.756, -0.023, 19.106], [2.232, 5.621, 17.492], [9.767, 2.776, 17.401], [8.913, 9.202, 21.064], [3.286, 9.131, 18.904], [10.599, 2.493, 20.676], [10.579, 5.246, 22.953], [1.827, 4.127, 23.238], [3.581, -0.01, 22.95], [3.58, 5.238, 22.943], [1.75, 9.236, 21.029], [10.581, -0.004, 22.942], [5.312, 3.876, 21.134], [1.938, 1.423, 15.845], [7.081, 6.714, 24.335], [1.829, 0.312, 24.762], [1.797, 3.875, 21.124], [5.353, 4.965, 19.028], [1.826, 2.754, 24.712], [5.212, 1.462, 20.167], [10.564, 9.192, 18.895], [5.326, 2.756, 24.716], [8.704, 5.212, 19.499], [3.579, 2.712, 22.756], [5.517, 5.531, 17.219], [7.053, 2.427, 20.566], [8.828, 5.566, 24.768], [8.859, 1.328, 20.922], [8.122, 7.045, 15.8], [8.894, 6.703, 20.915], [3.526, 3.881, 19.139], [10.58, 7.969, 22.755], [7.08, 7.967, 22.752], [7.169, 7.98, 20.604], [10.581, 6.716, 24.34], [5.33, 5.565, 24.757], [7.268, 9.216, 19.074], [10.581, 2.72, 22.754], [8.878, 3.885, 21.076], [3.581, 6.711, 24.331], [3.58, 7.964, 22.747], [10.582, 1.462, 24.336], [7.082, -0.005, 22.944], [7.081, 1.46, 24.34], [3.646, 2.631, 20.677], [10.43, 1.314, 18.854], [8.832, 0.313, 24.762], [1.83, 9.378, 23.234], [3.581, 1.461, 24.34], [10.566, 7.804, 20.546], [6.877, 6.332, 19.531], [8.83, 8.008, 24.708], [3.476, 8.044, 20.605], [5.33, 8.006, 24.705], [8.832, 2.754, 24.71], [5.33, 4.123, 23.237], [7.081, 5.242, 22.946], [8.831, 4.13, 23.24], [2.752, 1.037, 17.737], [5.414, 9.322, 16.538], [4.091, 6.528, 19.47], [1.832, 8.006, 24.706], [5.332, 9.377, 23.234], [5.32, 8.779, 21.099], [8.817, -0.052, 19.366], [1.832, 5.565, 24.764], [1.951, 1.39, 20.523], [7.075, 2.716, 22.759], [10.538, 0.814, 16.199], [5.498, 0.664, 17.837], [0.813, 3.247, 16.369], [10.509, 5.645, 15.089], [9.775, 6.407, 12.993], [6.853, 8.687, 14.913], [3.153, 3.187, 15.673], [10.598, 3.856, 19.164], [8.427, 2.099, 15.988], [2.308, 9.968, 15.526], [4.808, 10.361, 12.616], [7.452, 7.089, 13.038], [1.78, 5.017, 15.646], [1.801, 6.701, 20.69], [7.35, 4.881, 15.654], [10.098, 7.682, 16.625], [4.9, 1.652, 14.488], [4.093, 7.516, 17.102], [1.785, 5.172, 19.359], [8.825, 4.551, 17.461], [8.443, 9.851, 16.463], [7.073, 3.864, 19.228]]}, "notes_on_the_results": {"known_limit": "Where our DFT code holds a lanthanide's 4f shell in the core, it uses pslibrary's PAW files with an added f projector. That projector was set by agreement with VASP, so a repeat in VASP isn't wholly independent. "}, "run_times": ["melt and quench of 2 cells with the learned potential PET-MAD, 64 runs (165 atoms): 2,134 to 5,197 s each on 4 vCPUs (AMD EPYC, Intel Xeon).", "r²SCAN relaxation in our DFT code, 128 runs (165 atoms): 143 to 984 s each on 16 vCPUs (AMD EPYC, Intel Xeon).", "HSE06 single point in our DFT code, 4 runs (165 atoms): 661 to 1,002 s each on 16 vCPUs (AMD EPYC, Intel Xeon)."]}